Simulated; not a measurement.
{"formula": "CsLiThS3", "space_group": "Cmcm", "property": "orbital make-up of the electronic states", "method": {"name": "r²SCAN+rVV10, with Löwdin's projections of the states", "program": "our DFT code", "known_error": "In our tests on 61 crystals, our DFT code and VASP agreed within 0.05 eV on a centre and 1 point on a share nine times in ten, but another choice of orbitals often changes a share by 10 to 60% of itself, and typically moves a centre by 0.1 eV, or by 0.3 for an early metal's d and 0.7 for a metal's p."}, "notes": ["Our DFT code projects the states on free atoms' orbitals, made orthogonal by Löwdin's method, and our own script averages over energy, so counts and shares are approximate.", "A shell's centre is the mean energy of the middle 80% of its filled states, over all its element's atoms, and its marks are the means around their 10% and 90% points. Its count includes its share of the bonds, so a formally empty shell has one too.", "Energies are from the valence-band top, and states are counted down to −12 eV, or −17 for Cs 5p, Th 6d and S 3p. A shell may have gaps between its marks, so its centre is a mean and needn't be a level. Weight in a distant band can pull a mark far out, and the centre too.", "The shares of the highest filled and the lowest empty state are means over any states that are degenerate with them. Those within 0.3 eV can differ, since a flatter band nearby can outweigh that state.", "In reality the 5f states of Th are much changed by spin–orbit coupling and by correlation, which are left out, so their figures are only a rough guide.", "The rest of the states lies in shells that aren't named, such as most elements' outer s, or in no orbital, as between the atoms. Most metals' empty p shells aren't projected on, so their neighbours' counts and shares take in part of that weight.", "The empty d shell of Cs isn't projected on, so the other atoms' shares take in part of that weight.", "The d shell of Th is wide enough to take in part of the neighbours' states, so its weight in the filled states can be too high.", "The f shell of Th is empty in the free atom, so its count is mixed in from other states, and its weight in the filled states depends much on the projection.", "r²SCAN puts the empty f levels of Th too low, so their share of the lowest empty states can be too high.", "These states are calculated without spin–orbit coupling, which would split Cs 5p, Th 5f and Th 6d.", "The remaining notes are on the crystal's structure and ground state.", "The gap in r²SCAN+rVV10 is typically 20 to 30% too narrow, by our tests."], "structure": {"cell": {"a": 4.203, "b": 14.826, "c": 10.838}, "sites": [["Cs", "4c", 0, 0.2617, 0.25], ["Li", "4c", 0, 0.5407, 0.25], ["Th", "4a", 0, 0, 0], ["S", "4c", 0, 0.9544, 0.25], ["S", "8f", 0, 0.3824, 0.5534]], "relaxed_in": "r²SCAN+rVV10", "starting_structure": "a calculated one from the Open Quantum Materials Database"}, "values": {"filled_shells": {"Cs 5p": {"electrons_per_atom": 6.0, "centre_eV": -7.07, "lower_mark_eV": -7.4, "upper_mark_eV": -6.9}, "Th 6d": {"electrons_per_atom": 2.3, "centre_eV": null, "lower_mark_eV": null, "upper_mark_eV": -0.9}, "Th 5f": {"electrons_per_atom": 0.7, "centre_eV": -0.69, "lower_mark_eV": -4.0, "upper_mark_eV": -0.2}, "S 3p": {"electrons_per_atom": 4.9, "centre_eV": -1.13, "lower_mark_eV": -2.3, "upper_mark_eV": -0.3}}, "shares_within_0.3_eV_of_the_valence_band_top_percent": {"S 3p": 88, "Th 5f": 8, "Th 6d": 1, "the rest": 3}, "shares_within_0.3_eV_of_the_conduction_band_bottom_percent": {"Th 6d": 71, "Th 5f": 9, "S 3p": 5, "the rest": 15}, "shares_of_the_highest_filled_state_percent": {"S 3p": 96, "Th 5f": 1, "Th 6d": 1, "the rest": 3}, "shares_of_the_lowest_empty_state_percent": {"Th 6d": 90, "Th 5f": 1, "the rest": 9}}, "ground_state": {"method": "r²SCAN+rVV10", "program": "our DFT code", "energy_above_hull_meV_per_atom": 0, "magnetic_order": "none"}, "notes_on_the_results": {"notes": ["Part of Th 6d lies far down, among the s bands, which pull its lower mark down to −10.9 eV, and can pull its centre too, which comes out at −3.00 eV, so neither is given as a value.", "The highest energy at which Cs 5p holds most of the states is −6.77 eV, and the next band begins 3.90 eV above that."]}, "run_times": {"this_property": ["Our DFT code, r²SCAN+rVV10 single point with density of states (12 atoms, 108 k-points, 980-point k-mesh for the density of states): 38 s on 16 vCPUs (Intel Xeon)."]}}